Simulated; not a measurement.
{"fragment": "CHOH", "formula": "CH2O", "covered_by": "F*, 12 in the cell, or 10.8 a nm²", "face": "Mo(321)", "about": "Part of a network of reactions for the thermal atomic layer deposition of Mo on itself. The slab was cut from the crystal at rev-vdW-DF2's lattice (a = 3.149 Å), and is 8.2 Å thick, with its lowest 45% of atoms held. It has narrow (110) terraces, between close-packed steps. In rev-vdW-DF2's tests of this slab with Cl, CO and an adatom, a finer k-mesh than the energies' moved an energy of adsorption by up to 0.02 eV (0.9%), a wider cell (where the site was the same) by 0.010 eV (0.5%), and more held layers by 0.007 eV (0.4%), where the percentages are of those energies' mean size.", "method": "Plane-wave PAW DFT in our DFT code. rev-vdW-DF2 made the structures and vibrations, from starts that learned potentials proposed, and r²SCAN+rVV10, optB88-vdW and RPBE are single points on those structures. optB88-vdW is close kin to rev-vdW-DF2, so their agreement shows little. RPBE has no dispersion, so it binds large fragments too weakly, to the slab and to each other. A star marks what is adsorbed. Energies are electronic, with no zero-point energy unless they say so. PET-MAD ran with D3 dispersion. The slab is Mo66, with its lowest 30 atoms held, in a cell of 1.11 nm² by 22.5 Å, with a dipole correction. Its k-mesh is 2×2 shifted for structures and 3×3 for energies, which are extrapolated from a Gaussian smearing of 0.2 eV. Each energy had a search for lower electronic states. rev-vdW-DF2's also tested for a magnet, and the other methods have spin only where it found one. In a bond or a structure the slab's atoms are marked (s) and the layer's (l), and z is from the slab's highest atom under the layer alone. Atoms count as bonded within 1.22 times the sum of their covalent radii plus 0.1 Å, and hollows of different stacking aren't told apart. Wavenumbers are with the slab held still, so by the reduced mass the stretch of a bond to one of its atoms is too low, by up to about half where that atom is much the lighter. The layer is held still too, so the stretch of a heavy atom's bond to one of its light atoms can be several times too low. The layer's copies are spectators, and whatever the equation names is added to them. Every structure has that same count, which stay whole on the slab but are arranged anew, and its energy is taken against the layer alone, as its own search arranged it, which needn't be the lowest way. What is added can squeeze the spectators into the rest of a small cell, which can cost more than on a wide face at this coverage. Only a metal atom that is added, bare or in a complex, may bond to spectators, and not if one of its ligands is their like. Any other bond to one counts as another species, and so as another step. Whether such a layer would form, or last at a process's temperature, isn't tested here.", "the_layer_alone_in_rev-vdW-DF2": {"copies_by_their_bonds": {"F to 2 Mo": 6, "F to 3 Mo": 6}}, "known_errors": ["Against 9 binding energies of H, O and small molecules on Ru, Rh and Ir, derived from measurements, the mean absolute error was 0.33 eV (29% of the mean size) in rev-vdW-DF2, 0.49 (43%) in r²SCAN+rVV10, 0.33 (29%) in optB88-vdW and 0.29 (25%) in RPBE. In rev-vdW-DF2, all of them were too strong. RPBE's error is mostly that of NH₃ and two alkanes, which it binds too weakly or not at all. In rev-vdW-DF2, 7 differences between them of over 0.2 eV (0.61 on average) were 25% off, and 100% had the right sign. So rev-vdW-DF2 missed our pass mark (0.2 eV and 25%, with differences under 50% off and 85% right in sign). Trends between faces are barely tested. No measured case had a halogen, a precursor or a large ligand, or was on Mo or a compound.", "That check is of clean faces. Among spectators only two values were checked, water's binding among O on Ru and CO's barrier to burning among O on Rh (with 0.44 of a layer, against the measured 0.5), and the mean absolute error was 0.18 eV (20% of the mean size) in rev-vdW-DF2, 0.33 (37%) in r²SCAN+rVV10, 0.18 (21%) in optB88-vdW and 0.27 (30%) in RPBE. These are too few for a pass.", "A lower arrangement may exist. A fragment that is no step's reactant has seldom had such a start.", "Of 161 random states and tops on covered faces, a search twice as long from another seed found one lower by over 0.1 eV for 29 (18%), by 1.12 eV at most, and only a higher one for 25. It found one for 1 of the 2 that had none.", "In 14 random cases with no spin in the narrower cells, VASP's r²SCAN+rVV10 gave the saddles' heights over their two ends within 0.008 eV of this program's on average (1.0% of their mean size), and 0.04 eV at worst."], "search": "The learned potential PET-MAD relaxed 68 starts, and then 32 changes to the lowest. Another learned potential relaxed the lowest again. DFT relaxed 5 of the proposed structures.", "reaction": "CH4(g) + H2O(g) → CHOH* + 2 H2(g)", "its_energy_eV": {"covered": {"rev-vdW-DF2": 1.91, "r²SCAN+rVV10": 2.1, "optB88-vdW": 1.93, "RPBE": 2.88, "range": "0.97 eV, 44% of their mean size (0.19 eV without RPBE)", "signs": "agree"}, "clean": {"rev-vdW-DF2": 0.91, "r²SCAN+rVV10": 1.03, "optB88-vdW": 0.93, "RPBE": 1.73}}, "rise_from_the_clean_face_eV": {"rev-vdW-DF2": 1.0, "r²SCAN+rVV10": 1.07, "optB88-vdW": 1.0, "RPBE": 1.15, "range": "0.15 eV, 14% of their mean size (0.07 eV without RPBE)", "signs": "agree"}, "in_rev-vdW-DF2": {"bonded": "C to 3 Mo", "bonded_on_the_clean_face": "C to 3 Mo; O to 1 Mo", "bonds_to_the_slab_Å": {"C1–Mo(s)": [2.16, 2.28, 2.44]}, "own_bonds_Å": {"C1–H2": 1.1, "C1–O3": 1.42, "O3–H4": 0.98}, "bader_charge_e": -0.53, "bader_charges_e": {"C1": -0.16, "H2": 0.1, "O3": -1.04, "H4": 0.57}, "work_function_eV": {"the_layer_alone": 5.56, "with_it": 5.46}, "wavenumbers_cm-1": "137 218 270 345 427 510 702 930 1135 1290 2972 3591", "to_the_nearest_spectators_Å": ["H2–F(l) 2.21", "H2–F(l) 2.40", "O3–F(l) 2.61"], "structure_Å": "C1 0.00 0.00 0.49; H2 -0.51 0.71 1.17; O3 0.88 -0.86 1.21; H4 0.72 -0.80 2.17; Mo(s) 0.06 -0.42 -1.62; Mo(s) 0.91 1.92 -0.71; Mo(s) -1.89 -1.14 -0.06; F(l) -0.16 2.88 0.90; F(l) -2.74 -0.06 1.54; F(l) 3.21 -1.54 0.25"}, "run_times": ["a search for a fragment's layers with the learned potential PET-MAD (92 atoms): 2,393 s on 16 vCPUs (AMD EPYC).", "anneals by molecular dynamics, and relaxations with a learned potential, and not DFT (78 atoms): 131 s on one shared H100.", "relaxations with a learned potential, and not DFT, 2 runs (78 to 82 atoms): 1 to 2 s each on one shared H100.", "rev-vdW-DF2 relaxation of a slab in our DFT code, 10 runs (78 to 82 atoms): 85 to 312 s each on 16 vCPUs (AMD EPYC, Intel Xeon).", "rev-vdW-DF2 single point on a slab in our DFT code, with a search for lower electronic states, 4 runs (78 to 82 atoms): 32 to 684 s each on 16 vCPUs (AMD EPYC, Intel Xeon).", "a search for a fragment's poses with the learned potential PET-MAD (70 atoms): 116 s on 16 vCPUs (AMD EPYC).", "a search for a fragment's poses among spectators with the learned potential PET-MAD (82 atoms): 269 s on 16 vCPUs (AMD EPYC).", "r²SCAN+rVV10 single point on a slab in our DFT code, with a search for lower electronic states, 2 runs (78 to 82 atoms): 258 to 372 s each on 16 vCPUs (AMD EPYC, Intel Xeon).", "optB88-vdW single point on a slab in our DFT code, with a search for lower electronic states, 2 runs (78 to 82 atoms): 41 to 63 s each on 16 vCPUs (AMD EPYC).", "RPBE single point on a slab in our DFT code, with a search for lower electronic states, 2 runs (78 to 82 atoms): 64 to 112 s each on 16 vCPUs (AMD EPYC, Intel Xeon).", "rev-vdW-DF2 force constants of an adsorbate by finite differences in our DFT code (82 atoms): 551 s on 16 vCPUs (Intel Xeon)."]}